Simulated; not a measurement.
{"material": "amorphous Hf₀.₉Si₀.₁O₂ on Si", "family": "amorphous insulators on silicon, germanium and other cubic channels", "design": {"channel": "Si", "host": "Hf", "guest": "Si", "share": 0.1, "nitrogen": 0}, "what": "band alignment of amorphous Hf₀.₉Si₀.₁O₂ and Si(001), as the mean of 10 stacks", "method": "A stack is periodic, with two abrupt interfaces on Si(001), and has no native oxide, interlayer, hydrogen or fixed charge. The insulator has just enough extra anions to take the electrons of the faces' cut bonds. The insulator was melted and quenched between the faces by the learned potential PET-MAD, with every mass set to 25 u, under restraints that keep the channel whole, its back bonds free of anions, the anions apart and the film unpolarised. Then r²SCAN relaxed it for up to about eight steps at one k-point, with the channel's inner planes held, and lined up the two sides by the potentials at their atoms. The insulator's edges are medians over 6 cells of the glass alone, which PET-MAD quenched and r²SCAN relaxed. They are from PBE0 with 1/ε∞ of exact exchange, in one snapshot of PET-MAD's zero-point and 300 K vibrations. The channel's edges are HSE06's at r²SCAN's lattice, with the valence edge raised as spin–orbit coupling raises r²SCAN's. The code is our DFT code, but for the channel's lattice and spin–orbit shift and the glass's ε∞, which are VASP's. The optical permittivity is from r²SCAN in VASP.", "check_against_measurements": {"summary": "This method failed its check, against internal photoemission from one group on 12 channels and photoemission from seven groups on silicon. Between channels, a change in the insulator's conduction edge over the channel's valence edge was 0.68 eV off (root mean square), where 0.5 was allowed and predicting no change gives 0.70. A change of insulator was 0.69 eV off for electrons, against 0.64, and 0.87 for holes, against 0.92. Without silica, both were about twice as far off as predicting no change. Against internal photoemission, the conduction edges of insulators other than silica lay 0.5 eV too low on silicon, on average, and 0.5 eV too high on germanium. Barriers for holes were 0.7 eV too high on average, and Al₂O₃'s and HfO₂'s on silicon 0.9 to 2.3 eV too high. Nine of the alloy channels weren't compared, SiGe among them. The channel's gap, which the barrier for electrons subtracts, is unchecked, as are the density, the permittivity and the bonds.", "properties": {}}, "caveats": ["The potential feels no long-range field, and it sets where the ions near the interface end up, and so the interface's dipole. Melting eight pairs again in r²SCAN moved their mean barriers by up to 0.7 eV, and the standard errors leave that out.", "A stack has a gap if r²SCAN gives it over 0.3 eV at its one k-point. The others are averaged in, and the mean is unsound if they are the majority.", "By our own rule, a cell is partly crystallised if its cations' strongest Bragg peak is over half a perfect crystal's. Glassy ones have 0.15 to 0.4 of it, and some lie between.", "The hybrid's gaps of these glasses can miss those of real films by about 2 eV either way. Silica's is 9.9 eV against a measured 8.9 (Afanas'ev and Stesmans, 2000)."], "against_photoemission": "In this design's mean, the insulator's conduction edge over the channel's valence edge is within 0.1 eV of one group's measured value, and the barrier for holes is 0.54 eV above one group's measured value.", "percent_of_stacks_with_a_gap": 100.0, "channel_gap_ev": 1.117, "values": {"electron_barrier_ev": 1.473, "hole_barrier_ev": 3.889, "insulator_gap_ev": 6.479, "density_g_cm3": 8.129, "optical_permittivity": 3.819}, "standard_errors_of_sampling": {"electron_barrier_ev": 0.144, "hole_barrier_ev": 0.119, "insulator_gap_ev": 0.126, "density_g_cm3": 0.129, "optical_permittivity": 0.066}, "standard_deviation_between_stacks_ev": 0.32, "with_the_glass_edges_from": {"r2scan": {"electron_barrier_ev": 0.804, "hole_barrier_ev": 2.844}, "hse06": {"electron_barrier_ev": 1.209, "hole_barrier_ev": 3.541}, "dielectric_dependent_pbe0_at_rest": {"electron_barrier_ev": 1.587, "hole_barrier_ev": 4.016}}, "partly_crystallised_but_counted_with_the_rest": {"stacks": "0 of 10", "cells_of_the_glass": "0 of 6"}, "definitions": "The barrier for holes is the channel's valence edge less the insulator's, and that for electrons is the insulator's conduction edge less the channel's. By our own rule, the glass's valence edge passes over one filled level for every 20 anions, which in oxides usually puts it 0.2 to 0.7 eV under the highest, and with nitrogen can put it further. Its conduction edge passes over up to as many empty levels that are spread over fewer than ten atoms.", "run_times": ["r²SCAN and HSE06 on the channel's crystal in our DFT code (8 atoms): 26 s on 16 vCPUs (Intel Xeon).", "melt, quench and vibrations of the glass with PET-MAD, 6 runs (99 atoms): 1,576 to 2,757 s each on 4 vCPUs (AMD EPYC).", "r²SCAN relaxation of the glass in our DFT code, 6 runs (99 atoms): 158 to 299 s each on 16 vCPUs (AMD EPYC, Intel Xeon).", "levels of the glass in our DFT code, once with HSE06 and twice with dielectric-dependent PBE0, 6 runs (99 atoms): 419 to 753 s each on 16 vCPUs (AMD EPYC, Intel Xeon).", "melt and quench of the insulator on the channel with PET-MAD, 10 runs (218 atoms): 436 to 1,356 s each on 16 vCPUs (AMD EPYC, Intel Xeon).", "r²SCAN relaxation of the stack in our DFT code, 10 runs (218 atoms): 200 to 692 s each on 16 vCPUs (AMD EPYC, Intel Xeon)."]}